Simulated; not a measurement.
{"formula": "Cr(SO4)F", "space_group": "P-1", "property": "effective masses", "method": {"name": "r²SCAN+U without spin–orbit coupling or phonons, as the bare bands' conductivity masses, averaged over each edge's carriers at 300 K", "program": "The DFT code and BoltzTraP2 26.3.1"}, "notes": ["A carrier's mass is the harmonic mean over directions.", "The distance to the next band is the least at one k-point, among the states within 0.1 eV of the edge.", "The moments are held in their order, which a real crystal may have lost at 300 K. Another order, even of nearly the same energy, can halve or double a heavy mass.", "Values are capped at 50 mₑ. A heavier mass is only rough, and the interpolation's noise can make it far too light.", "These masses can depend strongly on the U, and with the same U two codes differed by a quarter in one of our tests. Real carriers in such a crystal may hop as small polarons, which are left out.", "The remaining notes are on the crystal's structure and ground state.", "In our tests on oxides, the gap in r²SCAN with a U missed measured ones by 0.5 eV on average, and was about as often too wide as too narrow.", "r²SCAN+U can choose the wrong magnetic order, or give one to a crystal that really has none."], "caution": "Some of these results are doubtful; see the notes after them.", "values": {"electron_mass_mₑ": 3.3, "electron_masses_by_direction_mₑ": {"at 9° from the normal to the ab plane": 2.3, "at 9° from [1−10]": 2.4, "at 3° from [110]": 21}, "electron_density_of_states_mass_mₑ": 6.7, "effective_density_of_conduction_states_at_300_K_per_cm3": 4.3e+20, "distance_to_the_next_conduction_band_of_its_spin_eV": 0.01, "hole_mass_mₑ": 7.1, "hole_masses_by_direction_mₑ": {"along b": 2.6, "at 9° from a": 31, "at 5° from the normal to the ab plane": "over 50"}, "hole_density_of_states_mass_mₑ": 10, "effective_density_of_valence_states_at_300_K_per_cm3": 8e+20, "distance_to_the_next_valence_band_of_its_spin_eV": 0.05}, "structure": {"cell": {"a": 5.146, "b": 5.081, "c": 7.279, "alpha": 67.93, "beta": 68.33, "gamma": 83.43}, "sites": [["Cr", "1a", 0, 0, 0], ["Cr", "1g", 0, 0.5, 0.5], ["S", "2i", 0.3577, 0.0674, 0.2627], ["O", "2i", 0.2383, 0.1972, 0.4252], ["O", "2i", 0.2131, 0.1684, 0.1079], ["O", "2i", 0.3445, 0.8452, 0.8451], ["O", "2i", 0.3344, 0.7544, 0.3667], ["F", "2i", 0.0598, 0.3523, 0.7643]], "relaxed_in": "r²SCAN+U (U = 1 eV on Cr)", "starting_structure": "a calculated one from the Open Quantum Materials Database"}, "ground_state": {"method": "r²SCAN+U", "program": "dft", "energy_above_hull_meV_per_atom": 0, "magnetic_order": "antiferromagnetic"}, "notes_on_the_results": {"notes": ["Holes: 2.61 mₑ along b, 31.3 at 9° from a and 130 at 5° from the normal to the ab plane, with a harmonic mean of 7.09. Their density-of-states mass, with all bands and valleys, is 10.1 mₑ. At the edge's own wavevector, the next band of its spin lies 0.29 eV lower. Among the states within 0.1 eV of the edge, that vertical distance falls to about 0.05 eV.", "The magnetic cell is twice as large as the crystal's primitive cell. That folds the bands, so the next band can be the same one, brought from another wavevector."], "on_the_method": {"known_error": "We have no test on magnets or on bands as narrow as its electrons' and holes', whose masses depend strongly on the functional and the U, and whose real carriers often hop as small polarons."}}, "run_times": {"this_property": ["r²SCAN+U single point with band energies, 6 runs (28 atoms, 140 k-points, spin-polarised): from 28 s (bands at 1 k-point) to 1.8 min (bands at 320 k-points) on 16 vCPUs (AMD EPYC), summing to 6.3 min.", "BoltzTraP2, band interpolation and Boltzmann transport (28 atoms, 16 bands, 634 irreducible k-points): 12 s on 4 vCPUs (Intel Xeon).", "Together these used 1.7 vCPU-hours."]}}